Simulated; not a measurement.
{"formula": "Ag7ZnF12", "space_group": "R-3", "property": "surface energy and work function", "of": {"face": "(1 0 -1 1)", "terminations": ["Ag, with F at 0.36 Å beneath it as cut", "F, with F at 0.84 Å and AgF at 1.02 Å beneath it as cut"]}, "method": {"name": "r²SCAN on a slab", "program": "dft", "known_error": "In our r²SCAN tests on four faces of Fe and Ni, work functions were 0.25 to 1.0 eV too low, and Fe's mean surface energy matched measurement; other magnets' are untested."}, "notes": ["The slab was started in the crystal's magnetic order, and no other was tried at the face.", "The surface stress is rough: in our test on one face of a metal, it went from 0.8 to 1.9 N/m with the mesh and the thickness.", "The cut breaks 6.6 Ag–F (2.19 to 2.43 Å) bonds per nm², for the two new faces together.", "The slab's two sides differ, so its energy and stress are their means, and any pair of numbers is in the order of the terminations.", "The slab is bare and stoichiometric. A learned potential (PET-OMat) chose its cut and starting positions, from which r²SCAN relaxed it, with its middle held. A reconstruction may have been missed, and no other thickness was tried.", "The remaining notes are on the crystal's structure and ground state.", "Without a U, r²SCAN can turn an insulating oxide or halide with moments into a metal.", "r²SCAN can give a metal moments that are too large, or that the real one lacks, and can choose the wrong order."], "caution": "Some of these results are doubtful; see the notes after them.", "structure": {"cell": {"a": 15.496, "c": 5.872}, "sites": [["Ag", "3a", 0, 0, 0], ["Ag", "18f", 0.0764, 0.246, 0.5065], ["Zn", "3b", 0, 0, 0.5], ["F", "18f", 0.0463, 0.603, 0.0212], ["F", "18f", 0.0461, 0.9235, 0.6989]], "relaxed_in": "r²SCAN", "starting_structure": "a calculated one from the Alexandria database", "slab": {"atoms": 40, "thickness_A": 10.8, "surface_cell": {"a": 9.16, "b": 9.16, "gamma": 115.6}}}, "values": {"mean_surface_energy_J_per_m2": 0.25, "work_function_eV": [5.12, 6.84], "mean_tensile_surface_stress_averaged_over_directions_N_per_m": 0.0, "outer_atoms_move_out_from_slab_middle_A": [{"Ag": -0.09}, {"F": -0.35}]}, "ground_state": {"method": "r²SCAN", "program": "dft", "energy_above_hull_meV_per_atom": 94, "magnetic_order": "ferromagnetic"}, "notes_on_the_results": {"notes": ["The atoms of so soft a crystal can stay where the learned potential left them, with forces under the limit, so the outer atoms' moves are unsure.", "Another cut of this face gives 0.23 J/m².", "The remaining notes are on the crystal's structure and ground state.", "The ground state's Fermi level lies about 0.6 eV below a gap of about 1.4 eV, with 3 holes between them for every 20 atoms."]}, "run_times": {"this_property": ["The learned potential PET-OMat, first guess at the structure, which DFT may not use (20 atoms): 9 s on 4 vCPUs (AMD EPYC).", "The learned potential PET-OMat, screening and relaxations of candidate slabs, 4 runs: from 2.3 min (at most 96 atoms, 1 face) to 11 min (at most 96 atoms, 12 faces) on 16 vCPUs (AMD EPYC), summing to 21 min.", "r²SCAN relaxation in a fixed cell, 5 runs (spin-polarised, cell with vacuum): from 2.4 min (40 atoms, 28 k-points, 7 steps) to 31 min (100 atoms, 12 k-points, 29 steps) on 16 vCPUs (AMD EPYC), summing to 60 min.", "r²SCAN single point, 9 runs (spin-polarised): from 1.8 min (20 atoms, 468 k-points) to 9.2 min (100 atoms, 20 k-points, cell with vacuum) on 16 vCPUs (AMD EPYC), summing to 40 min.", "Together these used 32 vCPU-hours.", "These runs were for 5 cuts of its faces together."]}}